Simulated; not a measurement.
{"formula": "C4H8CdO6", "space_group": "P2_1/c", "property": "spin–orbit splittings at the band edges", "method": {"name": "r²SCAN with spin–orbit coupling", "program": "dft", "known_error": "In our tests on 11 semiconductors with no atom heavier than tellurium, r²SCAN's split-off energies were typically 5% under the measured ones (in Carrier and Wei, arXiv:cond-mat/0403409), while its gaps are usually too narrow, and its spin splittings have had only one test against measurement (Sakano et al., arXiv:1205.3005)."}, "notes": ["The bands, and so the gap, were made self-consistent with spin–orbit coupling, with no atom moved.", "The crystal has an inversion, which with time reversal keeps every level twofold, so no band's spins are split.", "The remaining notes are on the crystal's structure and ground state.", "The gap in r²SCAN+rVV10 is typically 20 to 30% too narrow, by our tests."], "caution": "The crystal's structure or ground state is in some doubt; see the notes after the results.", "values": {"r²SCAN_gap_without_the_coupling_eV": 5.11, "r²SCAN_gap_with_the_coupling_eV": 5.11, "valence_top_at": "Γ", "conduction_bottom_at": "Γ", "valence_spin_splitting_meV": 0, "valence_spin_splitting_coefficient_α_eV_Å": 0, "conduction_spin_splitting_meV": 0, "conduction_spin_splitting_coefficient_α_eV_Å": 0}, "structure": {"cell": {"a": 7.104, "b": 14.671, "c": 7.925, "beta": 126.21}, "sites": [["Cd", "4e", 0.1012, 0.1971, 0.094], ["H", "4e", 0.0451, 0.5044, 0.199], ["H", "4e", 0.2299, 0.6597, 0.8281], ["H", "4e", 0.2526, 0.5738, 0.7256], ["H", "4e", 0.2638, 0.5687, 0.4076], ["H", "4e", 0.2907, 0.497, 0.0563], ["H", "4e", 0.406, 0.0595, 0.791], ["H", "4e", 0.4475, 0.1923, 0.941], ["H", "4e", 0.5462, 0.21, 0.8107], ["C", "4e", 0.0775, 0.6387, 0.12], ["C", "4e", 0.1856, 0.5523, 0.2444], ["C", "4e", 0.3613, 0.5082, 0.2199], ["C", "4e", 0.4169, 0.0621, 0.1857], ["O", "4e", 0.0293, 0.1915, 0.3345], ["O", "4e", 0.0899, 0.6586, -0.0269], ["O", "4e", 0.2381, 0.6414, 0.7141], ["O", "4e", 0.2755, 0.0398, 0.2258], ["O", "4e", 0.3765, 0.1297, 0.0695], ["O", "4e", 0.4574, 0.2375, 0.8552]], "relaxed_in": "r²SCAN+rVV10", "starting_structure": "a measured one from the Crystallography Open Database"}, "ground_state": {"method": "r²SCAN+rVV10", "program": "dft", "energy_above_hull_meV_per_atom": 70, "magnetic_order": "none"}, "notes_on_the_results": {"notes": ["Without the coupling, neither edge is a threefold level that lies clear of the other bands, so no split-off energy is given.", "The remaining notes are on the crystal's structure and ground state.", "The crystal's relaxation moved far from the starting structure.", "Its volume ends 8% smaller than in the measured structure from which it began. The calculation leaves out thermal and zero-point expansion."]}, "run_times": {"this_property": ["r²SCAN single point, 2 runs (76 atoms): 16 s (18 k-points) and 26 s (60 k-points) on 16 vCPUs (AMD EPYC).", "r²SCAN single point with band energies, 2 runs (76 atoms, 18 k-points): 13 s (bands at 5 k-points) and 40 s (bands at 57 k-points) on 16 vCPUs (AMD EPYC).", "r²SCAN+SOC single point with band energies (76 atoms, 18 k-points, with a search for the band edges over many further k-points): 2.3 min on 16 vCPUs (AMD EPYC).", "Together these used 63 vCPU-minutes."]}}